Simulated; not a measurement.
{"formula": "CaScAu2", "space_group": "P4/mmm", "property": "relaxed structure and formation energy", "method": {"name": "r²SCAN", "program": "our DFT code", "known_error": "On alloys and other crystals with few anions or none in our tests, it missed measured formation enthalpies by 0.05 eV per atom and volumes by 1.5% on average. Its competing phases and elements may have used any of our builds. Put on one zero, their energies agreed within 0.13 meV per atom in nine of ten, but about one magnetic run in fifty ended in another state."}, "notes": ["A learned potential took the relaxation's first steps, and DFT finished it. No distortion of lower symmetry was looked for, except any that an order of spins or orbitals brings, so the crystal may be unstable against one.", "The values with spin–orbit coupling rest on a further run, with no atom moved. All the others leave it out. In our tests on six compounds, our DFT code and VASP differed by 0.01 eV per atom on average in the coupling's effect on the formation energy.", "The hull is built from a list of measured and predicted phases of these elements, in the same method. Most of those were relaxed by a learned potential and then loosely by DFT, which in a few left the potential's cell as it was.", "In our tests the cohesive energies of 22 transition metals missed by 0.4 eV per atom on average, and a compound carries its elements' errors in proportion.", "The states at the Fermi level are averaged over about 0.1 eV.", "The formation energy is relative to fcc Ca, hcp Sc (ferromagnetic in r²SCAN, unlike the real metal; the moments lower that metal by about 40 meV per Sc atom) and fcc Au."], "structure": {"cell": {"a": 3.458, "c": 7.15}, "sites": [["Ca", "1a", 0, 0, 0], ["Sc", "1b", 0, 0, 0.5], ["Au", "2h", 0.5, 0.5, 0.2869]], "relaxed_in": "r²SCAN", "before_relaxation": {"source": "a guess, made by putting other elements into a known structure and scaling its cell", "space_group": "P4/mmm", "cell": {"a": 3.496, "c": 7.124}, "sites": [["Ca", "1a", 0, 0, 0], ["Sc", "1b", 0, 0, 0.5], ["Au", "2h", 0.5, 0.5, 0.278]]}}, "values": {"formation_energy_eV_per_atom": -0.84, "energy_above_hull_meV_per_atom": 17, "cohesive_energy_eV_per_atom": 4.08, "band_gap_eV": 0.0, "states_at_fermi_level_per_eV_per_atom": 0.67, "unenhanced_sommerfeld_coefficient_mJ_per_K2_per_mol_of_atoms": 1.57, "density_g_per_cm3": 9.3, "volume_Å3_per_atom": 21.38, "magnetic_order": "none", "formation_energy_with_spin_orbit_eV_per_atom": -0.871, "band_gap_with_spin_orbit_eV": 0.0, "states_at_fermi_level_with_spin_orbit_per_eV_per_atom": 0.53, "dimensions_of_bonding": 3, "is_polar": false, "nearest_neighbours_Å": {"Sc–Au": 2.88, "Ca–Au": 3.19}, "neighbours": {"Ca": "8 Au at 3.19 Å, 4 Ca at 3.46 Å and 2 Sc at 3.57 Å", "Sc": "8 Au at 2.88 Å, 4 Sc at 3.46 Å and 2 Ca at 3.57 Å", "Au": "4 Sc at 2.88 Å, 5 Au (1 at 3.05 and 4 at 3.46 Å) and 4 Ca at 3.19 Å"}, "lowest_mixture_of_other_formulas": [{"formula": "CaAu", "space_group": "P2_1/m", "share_of_atoms": 0.5, "formation_energy_eV_per_atom": -0.853, "structure_is_by_analogy": true}, {"formula": "ScAu", "space_group": "Cmcm", "share_of_atoms": 0.5, "formation_energy_eV_per_atom": -0.86, "structure_is_by_analogy": true}], "energy_above_that_mixture_meV_per_atom": 17}, "notes_on_the_results": {"notes": ["The ScAu in the mixture lies 5 meV per atom below a measured form, which is in space group Pm-3m (COD 1510291).", "Another structure of this formula, one built by analogy with a form of ScMgAu₂, in space group Fm-3m, lies 75 meV per atom above the crystal.", "No lower state came from starting with parallel or opposed spins."]}, "run_times": {"relaxation_and_ground_state": ["The learned potential PET-MAD, first guess at the structure, which DFT may not use (4 atoms): 11 s on 4 vCPUs (AMD EPYC).", "Our DFT code, r²SCAN single point, 15 runs: from 6 s (4 atoms, 384 k-points, light settings) to 19 s (8 atoms, 192 k-points, spin-polarised, light settings) on 4 vCPUs (AMD EPYC), summing to 3.1 min.", "Our DFT code, r²SCAN relaxation (4 atoms, 432 k-points, 4 steps): 15 s on 4 vCPUs (AMD EPYC).", "Our DFT code, r²SCAN relaxation (4 atoms, 2,400 k-points, 5 steps): 12 s on 16 vCPUs (AMD EPYC).", "Our DFT code, r²SCAN single point with band energies (4 atoms, 512 k-points, bands at 228 k-points): 12 s on 4 vCPUs (AMD EPYC).", "Our DFT code, r²SCAN single point with density of states (4 atoms, 1,600 k-points): 17 s on 4 vCPUs (AMD EPYC).", "Our DFT code, r²SCAN+SOC single point with density of states (4 atoms, 1,600 k-points): 15 s on 16 vCPUs (AMD EPYC).", "Together these used 23 vCPU-minutes."]}}